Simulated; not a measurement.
{"material": "amorphous SiO₂/largely crystalline HfO₂ with an oxide layer of 75% Be and 25% Mg", "family": "dipole layers between amorphous silica and largely crystalline hafnia", "design": {"dopant": "Be", "codopant": "Mg", "share": 25}, "added_cations_1e14_per_cm2": {"Be": 5.44, "Mg": 1.81}, "method": "Learned potentials made this structure. NEP89 quenched the two films, and PET-MAD relaxed them, and then, with every mass set to 25 u, melted the middle of the stack at 5000 K, held it at 3200 K for 4.5 ps, cooled it to 1400 K in 9 ps and then to 100 K, and relaxed it. r²SCAN at 500 eV (PAW, Γ point, dipole correction) then relaxed it for up to 12 steps, towards 0.12 eV/Å. Atoms tagged 0 stayed where the potentials put them, and those tagged 2 moved as one body. The undoped stacks' and crystalline oxides' values were calculated beforehand in the DFT code, with the same PAW files. A threshold shift is the vacuum step of a blank, which is the same stack with a layer of HfO₂, less this stack's.", "check_against_measurements": "This method missed its check: for six elements, differences between mean shifts were 0.32 V off, where 0.25 was allowed and predicting no change gives 0.44. That supports a large change's direction, and not its size. The other quantities are unchecked. No measured shift was compared for Be.", "limits": "There is no silicon channel, gate metal or fixed charge, and the layer was put at the interface by hand. The potentials have no explicit long-range electrostatics. PET-MAD's energies favour large dipoles more than r²SCAN's do, so it probably exaggerates differences between layers. The slab's free faces can set its gap. The melt's height is fixed by an assumed volume for each oxide, which the added thickness mostly repeats.", "note": "This is one small glass. Its step scatters from glass to glass by 0.6 to 1.2 V, depending on the layer, so only the mean of many is a prediction. A state's shares are as the DFT code divides it among the atoms, and another division would give other shares.", "zero_of_the_shifts": "The blank only adds HfO₂ to HfO₂, which should shift nothing, yet its vacuum step lies 0.26 ± 0.05 V from that of the stack with no layer, for an unknown cause. So the zero of these shifts is unsure by about that much, and those from the blank were mostly more negative than the measured ones.", "threshold_shift_of_all_cells_V": {"mean": 0.016, "standard_error": 0.08, "cells": 127, "mean_from_the_stack_with_no_layer": 0.277}, "r2SCAN": {"vacuum_step_hafnia_less_silica_eV": -2.095, "slab_gap_eV": 4.208, "highest_filled_state_shares": {"O": 0.94, "Si": 0.03, "Hf": 0.0, "Be": 0.02, "Mg": 0.0}, "lowest_empty_state_shares": {"O": 0.4, "Si": 0.0, "Hf": 0.6, "Be": 0.0, "Mg": 0.0}, "threshold_shift_V": 0.819, "largest_force_left_eV_per_angstrom": 0.071, "dopants": {"Be": {"effective_coordination_number": 3.08, "oxygen_bond_angstrom": 1.558, "share_of_its_oxygens_on_Si": 0.88, "share_of_its_oxygens_on_Hf": 0.35}, "Mg": {"effective_coordination_number": 4.3, "oxygen_bond_angstrom": 2.086, "share_of_its_oxygens_on_Si": 0.33, "share_of_its_oxygens_on_Hf": 0.78}}, "Si_O_Si_bridges": 39, "oxygens_on_one_Si": 18, "O_O_bonds": 0}, "structure_from_the_learned_potentials": {"cell_angstrom": [10.5, 10.5, 28.0], "elements": "O O O O O O Si O Si Si Si O O O O O Si Si Si O O O O O O Si Si Si O O O Si O O O O Si O O O O Si O O O O Si Si O O Si Si O O Si O O O O O Si Si Si Si O O O Si O O O Si O O Hf O O Hf Hf Hf O O O Hf O O O O Hf O O O Hf O O Hf O O O O Hf O Hf O O Hf O O O O O O Hf Hf Hf O Hf Hf O O O Hf Hf O Hf O O O Hf O Hf O O O O O O O O Hf Hf O O Hf O O Be O Mg O O O Be Mg Be O Be Be Be O", "tags": "0100011001001011101011011001110111101000011011110111000011000001101010102222111211211221221221212221112212222111221111111222111212112121212222111111111111111111", "positions_angstrom": [[2.609, 7.785, 8.382], [5.676, 9.078, 13.427], [5.663, 5.964, 8.599], [4.306, 8.141, 6.433], [8.296, 1.01, 6.27], [10.036, 6.17, 15.047], [8.218, 10.011, 11.355], [8.242, 5.737, 7.594], [5.286, 4.387, 8.532], [9.912, 4.514, 11.925], [10.488, 8.053, 6.547], [6.395, 3.799, 7.523], [0.262, 4.592, 10.526], [2.153, 3.563, 5.813], [5.147, 3.81, 10.021], [1.333, 9.957, 9.369], [5.398, 2.67, 13.91], [8.825, 5.439, 6.107], [1.323, 8.322, 9.224], [3.838, 4.085, 7.87], [4.758, 1.125, 10.253], [1.372, 7.07, 13.315], [0.274, 1.742, 6.103], [6.305, 6.897, 12.138], [10.173, 10.185, 15.007], [6.728, 1.001, 6.6], [0.624, 3.317, 6.348], [0.87, 0.283, 14.057], [7.749, 6.806, 9.887], [9.63, 0.246, 10.819], [6.477, 1.127, 8.228], [5.775, 0.224, 9.377], [4.661, 1.361, 14.621], [6.954, 10.052, 10.334], [4.833, 6.628, 14.303], [6.797, 8.0, 7.618], [0.009, 3.428, 9.374], [1.538, 8.068, 6.03], [9.853, 0.628, 8.298], [2.889, 5.972, 6.358], [6.051, 10.086, 6.176], [2.004, 8.176, 12.373], [0.784, 2.062, 9.934], [4.785, 4.361, 5.454], [1.552, 1.201, 15.285], [8.931, 3.198, 9.291], [5.396, 2.484, 10.926], [0.22, 0.586, 9.62], [9.567, 6.902, 5.809], [8.83, 5.789, 12.059], [8.587, 6.932, 15.186], [7.815, 6.977, 11.481], [9.976, 4.324, 5.778], [4.895, 9.647, 8.498], [7.15, 6.618, 8.411], [6.222, 2.207, 5.616], [1.619, 9.682, 13.075], [1.409, 7.947, 10.826], [7.487, 4.775, 5.344], [0.604, 3.731, 7.902], [3.409, 4.463, 6.336], [5.507, 8.925, 7.18], [6.265, 3.812, 5.902], [5.086, 7.641, 12.997], [3.639, 7.935, 12.281], [0.049, 7.833, 8.199], [0.362, 4.532, 13.266], [2.859, 7.511, 6.798], [4.77, 2.716, 12.39], [9.984, 9.557, 6.198], [8.474, 8.456, 11.707], [9.77, 0.587, 6.691], [8.815, 3.591, 20.642], [1.822, 8.842, 20.648], [7.065, 10.255, 21.127], [3.565, 1.196, 22.656], [0.097, 4.526, 18.872], [5.178, 10.03, 15.075], [1.933, 3.505, 18.33], [5.317, 2.343, 22.23], [1.815, 9.688, 17.117], [5.817, 7.877, 16.712], [3.571, 8.887, 22.607], [0.227, 0.397, 17.03], [1.927, 6.817, 16.865], [1.818, 6.12, 20.839], [7.068, 6.446, 22.651], [8.702, 4.793, 17.108], [7.067, 5.005, 21.126], [1.818, 3.592, 20.644], [6.776, 2.485, 18.113], [5.32, 3.589, 20.643], [3.566, 10.255, 21.13], [0.111, 7.317, 18.624], [8.817, 8.84, 20.645], [7.004, 6.169, 17.388], [0.068, 6.446, 22.653], [5.316, 0.868, 20.841], [7.067, 1.197, 22.652], [5.162, 4.085, 14.602], [0.124, 5.835, 17.095], [1.19, 4.134, 16.489], [8.816, 2.343, 22.227], [3.568, 3.638, 22.601], [3.82, 7.578, 18.298], [1.819, 7.591, 22.231], [1.818, 0.87, 20.84], [0.066, 1.198, 22.654], [3.569, 6.444, 22.652], [5.348, 0.027, 17.13], [7.179, 10.122, 18.96], [3.445, 4.759, 19.056], [0.067, 10.257, 21.13], [3.568, 5.005, 21.125], [8.941, 8.534, 18.588], [9.135, 3.067, 11.879], [5.126, 3.806, 18.445], [3.918, 7.059, 16.248], [7.019, 4.821, 19.008], [9.157, 1.834, 17.41], [3.767, 2.573, 17.755], [5.318, 7.592, 22.227], [1.817, 2.343, 22.229], [0.066, 8.888, 22.605], [5.374, 8.895, 18.507], [3.669, 8.83, 15.466], [7.326, 0.147, 15.225], [8.817, 0.867, 20.839], [1.944, 8.374, 18.535], [5.316, 8.84, 20.642], [7.328, 0.742, 17.276], [8.846, 9.777, 16.967], [5.318, 6.117, 20.837], [1.366, 1.666, 18.098], [7.065, 8.888, 22.602], [5.193, 5.312, 17.051], [7.067, 3.639, 22.603], [3.59, 9.977, 19.056], [0.064, 3.639, 22.6], [0.067, 5.007, 21.126], [8.818, 7.592, 22.23], [8.818, 6.119, 20.839], [10.473, 9.94, 18.97], [8.644, 3.467, 18.506], [7.111, 7.557, 18.853], [8.397, 8.308, 14.481], [0.491, 6.014, 13.817], [6.955, 2.228, 10.919], [0.964, 3.056, 14.618], [6.977, 2.38, 13.935], [0.267, 1.545, 13.203], [7.272, 5.956, 15.182], [9.499, 1.569, 12.325], [3.207, 0.71, 17.548], [8.211, 2.881, 10.557], [8.794, 7.221, 16.844], [5.844, 5.419, 14.618], [7.509, 1.014, 13.912], [8.695, 9.607, 15.237], [8.278, 0.47, 12.694]]}, "structure_after_r2SCAN": {"cell_angstrom": [10.5, 10.5, 28.0], "elements": "O O O O O O Si O Si Si Si O O O O O Si Si Si O O O O O O Si Si Si O O O Si O O O O Si O O O O Si O O O O Si Si O O Si Si O O Si O O O O O Si Si Si Si O O O Si O O O Si O O Hf O O Hf Hf Hf O O O Hf O O O O Hf O O O Hf O O Hf O O O O Hf O Hf O O Hf O O O O O O Hf Hf Hf O Hf Hf O O O Hf Hf O Hf O O O Hf O Hf O O O O O O O O Hf Hf O O Hf O O Be O Mg O O O Be Mg Be O Be Be Be O", "tags": "0100011001001011101011011001110111101000011011110111000011000001101010102222111211211221221221212221112212222111221111111222111212112121212222111111111111111111", "positions_angstrom": [[2.609, 7.785, 8.382], [5.612, 8.92, 13.249], [5.663, 5.964, 8.599], [4.306, 8.141, 6.433], [8.296, 1.01, 6.27], [9.93, 5.998, 14.877], [8.209, 9.948, 11.305], [8.242, 5.737, 7.594], [5.286, 4.387, 8.532], [9.911, 4.427, 11.883], [10.488, 8.053, 6.547], [6.395, 3.799, 7.523], [0.249, 4.551, 10.493], [2.153, 3.563, 5.813], [5.159, 3.8, 10.014], [1.327, 9.911, 9.407], [5.278, 2.526, 13.84], [8.825, 5.439, 6.107], [1.309, 8.282, 9.215], [3.838, 4.085, 7.87], [4.738, 1.098, 10.215], [1.409, 6.918, 13.289], [0.274, 1.742, 6.103], [6.312, 6.761, 12.02], [10.047, 10.023, 14.816], [6.728, 1.001, 6.6], [0.624, 3.317, 6.348], [0.812, 0.103, 13.941], [7.811, 6.766, 9.853], [9.616, 0.224, 10.799], [6.477, 1.127, 8.228], [5.779, 0.211, 9.36], [4.541, 1.181, 14.479], [6.947, 9.999, 10.294], [4.752, 6.444, 14.092], [6.797, 8.0, 7.618], [-0.003, 3.387, 9.352], [1.538, 8.068, 6.03], [9.853, 0.628, 8.298], [2.889, 5.972, 6.358], [6.051, 10.086, 6.176], [1.979, 8.018, 12.293], [0.787, 2.033, 9.923], [4.785, 4.361, 5.454], [1.5, 0.956, 15.2], [8.918, 3.152, 9.27], [5.373, 2.452, 10.883], [0.227, 0.557, 9.61], [9.567, 6.902, 5.809], [8.848, 5.72, 12.041], [8.461, 6.717, 14.996], [7.846, 6.91, 11.441], [9.976, 4.324, 5.778], [4.895, 9.647, 8.498], [7.15, 6.618, 8.411], [6.222, 2.207, 5.616], [1.586, 9.52, 12.974], [1.329, 7.814, 10.782], [7.487, 4.775, 5.344], [0.604, 3.731, 7.902], [3.409, 4.463, 6.336], [5.507, 8.925, 7.18], [6.265, 3.812, 5.902], [5.046, 7.476, 12.819], [3.603, 7.778, 12.107], [0.049, 7.833, 8.199], [0.395, 4.397, 13.189], [2.859, 7.511, 6.798], [4.692, 2.642, 12.322], [9.984, 9.557, 6.198], [8.484, 8.399, 11.656], [9.77, 0.587, 6.691], [8.652, 3.288, 20.421], [1.66, 8.54, 20.428], [6.903, 9.953, 20.906], [3.403, 0.894, 22.435], [-0.064, 4.245, 18.668], [5.056, 9.838, 14.885], [1.783, 3.218, 18.14], [5.154, 2.04, 22.009], [1.626, 9.383, 16.91], [5.675, 7.633, 16.504], [3.408, 8.585, 22.386], [0.079, 0.145, 16.861], [1.784, 6.546, 16.65], [1.656, 5.818, 20.618], [6.906, 6.144, 22.43], [8.559, 4.537, 16.885], [6.904, 4.703, 20.905], [1.655, 3.29, 20.424], [6.62, 2.241, 17.871], [5.158, 3.286, 20.422], [3.404, 9.952, 20.91], [-0.051, 7.036, 18.42], [8.654, 8.537, 20.424], [6.847, 5.914, 17.183], [-0.094, 6.144, 22.433], [5.153, 0.566, 20.621], [6.905, 0.895, 22.431], [4.99, 3.923, 14.548], [-0.02, 5.576, 16.906], [1.06, 3.875, 16.308], [8.654, 2.041, 22.006], [3.406, 3.335, 22.38], [3.669, 7.318, 18.059], [1.657, 7.289, 22.01], [1.655, 0.567, 20.62], [-0.096, 0.895, 22.433], [3.406, 6.142, 22.431], [5.21, -0.222, 16.937], [7.036, 9.842, 18.752], [3.287, 4.478, 18.844], [-0.095, 9.954, 20.909], [3.405, 4.703, 20.904], [8.776, 8.266, 18.369], [9.13, 2.984, 11.845], [4.966, 3.547, 18.208], [3.768, 6.831, 16.012], [6.866, 4.552, 18.789], [9.013, 1.569, 17.247], [3.615, 2.302, 17.532], [5.156, 7.29, 22.006], [1.655, 2.04, 22.008], [-0.096, 8.586, 22.384], [5.216, 8.629, 18.286], [3.553, 8.63, 15.28], [7.198, -0.048, 15.051], [8.655, 0.564, 20.618], [1.786, 8.083, 18.318], [5.153, 8.538, 20.422], [7.185, 0.492, 17.096], [8.703, 9.519, 16.756], [5.156, 5.815, 20.616], [1.233, 1.38, 17.936], [6.902, 8.586, 22.381], [5.035, 5.09, 16.871], [6.905, 3.337, 22.382], [3.428, 9.703, 18.827], [-0.098, 3.337, 22.38], [-0.096, 4.705, 20.906], [8.655, 7.29, 22.009], [8.656, 5.816, 20.619], [10.31, 9.661, 18.768], [8.489, 3.22, 18.282], [6.948, 7.284, 18.654], [8.277, 8.103, 14.313], [0.488, 5.868, 13.734], [6.93, 2.183, 10.904], [0.975, 2.864, 14.475], [6.862, 2.267, 13.908], [0.27, 1.407, 13.107], [7.155, 5.731, 14.968], [9.497, 1.462, 12.234], [3.041, 0.433, 17.297], [8.197, 2.812, 10.528], [8.629, 6.975, 16.654], [5.724, 5.231, 14.43], [7.419, 0.914, 13.823], [8.576, 9.411, 15.049], [8.238, 0.406, 12.638]]}, "run_times": ["melt and quench of 2 cells with the learned potential PET-MAD, 64 runs (160 atoms): 1,995 to 9,053 s each on 4 vCPUs (AMD EPYC, Intel Xeon).", "r²SCAN relaxation, 128 runs (160 atoms): 138 to 1,126 s each on 16 vCPUs (AMD EPYC, Intel Xeon).", "HSE06 single point, 4 runs (160 atoms): 583 to 738 s each on 16 vCPUs (Intel Xeon)."]}